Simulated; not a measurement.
{"formula": "Rb2PaNp2Se6", "space_group": "C2/m", "property": "band gap", "method": {"name": "HSE06, without phonons or spin–orbit coupling", "program": "dft", "known_error": "We have no test on such magnets, and in our tests on four magnetic dioxides of actinides HSE06 missed the measured gap by 0.3 eV on average."}, "notes": ["The least direct gap is taken within one spin.", "Spin–orbit coupling, which is left out, splits a partly filled f shell, and may change this gap markedly.", "Coordinates of k are in the reciprocal axes of the conventional cell.", "The remaining notes are on the crystal's structure and ground state.", "Few compounds of Pa have been made, so a missing competing phase is likelier than usual.", "A partly filled 5f shell has several states in r²SCAN, and a calculation can end in one that is up to 0.1 eV per atom above the lowest, with another gap and another ranking of the magnetic orders.", "The ground state's moments on protactinium and neptunium are the spins alone, without the orbital moments that spin–orbit coupling brings. The real moments on protactinium and neptunium, and their order, may be quite different, or they may vanish.", "r²SCAN puts the filled 5f levels of protactinium and neptunium too high and the empty ones too low, so the real gap may be much wider than r²SCAN's.", "r²SCAN+rVV10 can choose the wrong magnetic order, or give one to a crystal that really has none."], "caution": "The crystal's structure or ground state is in some doubt; see the notes after the results.", "values": {"band_gap_eV": 1.81, "gap_type": "indirect", "valence_top_at": "Γ", "conduction_bottom_at": "zone-boundary point k = (0, 1, 0)", "least_direct_gap_eV": 1.97, "least_direct_gap_at": "zone-boundary point k = (0, 1, 0)", "band_gap_with_spin_orbit_eV": null}, "structure": {"cell": {"a": 7.392, "b": 12.756, "c": 8.399, "beta": 107.14}, "sites": [["Rb", "4g", 0, 0.1687, 0], ["Pa", "2c", 0, 0, 0.5], ["Np", "4h", 0, 0.3336, 0.5], ["Se", "4i", 0.2571, 0, 0.3028], ["Se", "8j", 0.2296, 0.1635, 0.6972]], "relaxed_in": "r²SCAN+rVV10", "starting_structure": "a calculated one from the Alexandria database"}, "ground_state": {"method": "r²SCAN+rVV10", "program": "dft", "energy_above_hull_meV_per_atom": 15, "band_gap_eV": 0.67, "band_gap_with_spin_orbit_eV": 0.5, "magnetic_order": "ferromagnetic", "kind_of_order_is_decided_in_this_method": false}, "notes_on_the_results": {"notes": ["Both edges belong to the majority spin.", "HSE06 with spin–orbit coupling isn't set up here for magnets. The change that the coupling makes in r²SCAN+rVV10 would leave a gap of 1.64 eV, but what it does to this partly filled shell there needn't hold in HSE06.", "The remaining notes are on the crystal's structure and ground state.", "The magnetic order is undecided, since the lowest states are too close to rank with confidence.", "The gap depends on the order: in r²SCAN+rVV10 and on the same k-points, another state, with opposed spins and no net moment, has a gap that is 0.05 eV wider."]}, "run_times": {"this_property": ["HSE06 single point with band energies, 2 runs (11 atoms, 3×3×3 k-mesh, bands at 6 k-points, spin-polarised): 9.8 to 19 min each on 16 vCPUs (Intel Xeon).", "PBEsol+U single point, 2 runs (11 atoms, 8 k-points, spin-polarised): 36 s to 5.8 min each on 4 vCPUs (Intel Xeon).", "PBEsol+U search for the lowest filling of the orbitals (11 atoms, 8 k-points, spin-polarised, light settings): 3.6 min on 4 vCPUs (Intel Xeon).", "Together these used 8.3 vCPU-hours."]}}